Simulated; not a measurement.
{"formula": "CuMg14NiO16", "space_group": "Pmmm", "property": "magnetic ground state among collinear orders", "method": {"name": "r²SCAN+U (U = 3 eV on Cu and 2.4 eV on Ni)", "program": "dft", "known_error": "On oxides and halides with a U in our tests, it told rightly whether a magnet has a net moment or is an antiferromagnet in 158 of 184, missed measured ordered moments by 0.3 μB on average, and gave an order to 10 of 11 that really have none. Its competing phases and elements may have used any of our builds. Put on one zero, their energies agreed within 0.13 meV per atom in nine of ten, but about one magnetic run in fifty ended in another state."}, "notes": ["The moments are spins alone, and a site's is that within a sphere whose radius is about 0.4 of its atom's shortest bond.", "A label such as O5 counts that element's sites, in the structure's order.", "In our tests on ten oxides and oxychlorides of divalent Cu, the gap in r²SCAN with a U missed measured ones by 0.4 eV on average, and was from 1.0 too narrow to 0.4 too wide.", "Where Cu is beyond divalent, the gap and the moments can be false: r²SCAN with a U gave both to LaCuO₃, whose films are paramagnetic metals (Wang et al., arXiv:2504.07369, 2025).", "With a U, an order of the d orbitals can distort a crystal far more than it really does."], "caution": "Some of these results are doubtful; see the notes after them.", "values": {"magnetic_order": "antiferromagnetic", "kind_of_order_is_decided_in_this_method": true, "net_moment_μB_per_formula_unit": 0.0, "site_moments_μB": {"Cu": [0.69, -0.69], "Ni": [1.67, -1.67], "O5": [0.07, -0.07], "O6": [0.04, -0.04], "O8": [0.04, -0.04]}, "list_of_orders": [{"order": "the ground state's order (spins opposed in all of the Cu–Cu pairs at 4.21 Å, all of the Ni–Ni pairs at 4.21 Å and all of the Cu–Ni pairs at 5.94 Å)", "energy_meV_per_magnetic_atom": -33}, {"order": "spins opposed in all of the Cu–Cu pairs at 4.21 Å, all of the Ni–Ni pairs at 4.21 Å and half of the Cu–Ni pairs at 5.94 Å", "energy_meV_per_magnetic_atom": -32}, {"order": "spins opposed in all of the Cu–Cu pairs at 4.21 Å, all of the Ni–Ni pairs at 4.21 Å and none of the Cu–Ni pairs at 5.94 Å", "energy_meV_per_magnetic_atom": -31}, {"order": "Cu opposed to Ni (spins opposed in none of the Cu–Cu pairs at 4.21 Å, none of the Ni–Ni pairs at 4.21 Å and all of the Cu–Ni pairs at 5.94 Å)", "energy_meV_per_magnetic_atom": -2.6}, {"order": "parallel spins", "energy_meV_per_magnetic_atom": 0}]}, "structure": {"cell": {"a": 4.2, "b": 8.347, "c": 8.478}, "sites": [["Cu", "1a", 0, 0, 0], ["Mg", "1c", 0, 0, 0.5], ["Mg", "1e", 0, 0.5, 0], ["Mg", "2o", 0.5, 0.2476, 0], ["Mg", "2p", 0.5, 0.2508, 0.5], ["Mg", "2s", 0.5, 0, 0.2512], ["Mg", "2t", 0.5, 0.5, 0.2511], ["Mg", "4u", 0, 0.2483, 0.2518], ["Ni", "1g", 0, 0.5, 0.5], ["O", "1b", 0.5, 0, 0], ["O", "1d", 0.5, 0, 0.5], ["O", "1f", 0.5, 0.5, 0], ["O", "1h", 0.5, 0.5, 0.5], ["O", "2m", 0, 0.2443, 0], ["O", "2n", 0, 0.2516, 0.5], ["O", "2q", 0, 0, 0.2604], ["O", "2r", 0, 0.5, 0.2465], ["O", "4v", 0.5, 0.2503, 0.2495]], "relaxed_in": "r²SCAN+U (U = 3 eV on Cu and 2.4 eV on Ni)", "starting_structure": "a calculated one from the Materials Project"}, "ground_state": {"method": "r²SCAN+U", "program": "dft", "energy_above_hull_meV_per_atom": 13}, "notes_on_the_results": {"notes": ["By their coarse meshes of k-points, the list's energies can be several meV off.", "The crystal's relaxation began in space group P4/mmm with 32 atoms in the primitive cell, and didn't keep that symmetry.", "Spins are opposed in all of the Cu–Cu pairs at 4.20 Å and in all of the Ni–Ni pairs at 4.20 Å. The spins form alternating (102) layers, 3.0 Å apart. In the usual tetragonal axes of the undistorted crystal, they are (201) layers. The pairs that O bridges at over 140° are Cu–O–Cu at 4.20 Å (180°), all opposed; and Ni–O–Ni at 4.20 Å (180°), all opposed.", "This is the lowest state found from nine collinear starts. The list's distances and energies, per Cu or Ni atom, are from rougher runs with fewer k-points, on the structure relaxed from parallel spins. With the two compared states relaxed and with the full k-points, this state lies 34 meV per Cu or Ni atom below parallel spins. The list leaves out further states, from −25 up.", "The electrons with a U may settle in several states, and this is the lowest that a search found in this cell. The orbitals with a U have less symmetry than the starting structure, and the atoms were free to follow."]}}